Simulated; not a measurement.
{"formula": "Ba8SnGe2", "space_group": "C2/m", "property": "electric field gradients and quadrupole couplings", "method": {"name": "r²SCAN", "program": "dft", "known_error": "These runs use the DFT code's usual PAW data, as the ground state did."}, "notes": ["The gradients are for atoms at rest. Vzz is the tensor's principal value of largest size. A coupling is the size of eQVzz/h, for the isotope's tabulated quadrupole moment Q (Stone, IAEA, INDC(NDS)-0833, 2021). A site's number counts its element's sites in the structure's order.", "Spin–orbit coupling is left out, which can move the gradients at and beside Sn. In our tests it moved some heavy elements' by next to nothing, and Bi's in Bi₂Se₃ by over half.", "The gradients are those of the magnetic state, whose order, uneven filling of the orbitals or slight distortion can give a site a gradient or an asymmetry that the structure's symmetry forbids. Where it makes a site's atoms differ, the largest is given. An NQR line leaves out the hyperfine field of that order, which would split it."], "caution": "Some of these results are doubtful; see the notes after them.", "values": {"sites": {"Ba1": {"Vzz_1e21_V_per_m2": -8.28, "asymmetry": 0.71, "Vzz_axis": "towards a neighbouring Sn", "isotope": "137Ba", "quadrupole_coupling_size_MHz": 47.2, "highest_NQR_line_MHz": 25.5}, "Ba2": {"Vzz_1e21_V_per_m2": -3.19, "asymmetry": 0.5, "Vzz_axis": "at 22° to its shortest bond (to Ge)", "isotope": "137Ba", "quadrupole_coupling_size_MHz": 18.2, "highest_NQR_line_MHz": 9.48}, "Ba3": {"Vzz_1e21_V_per_m2": 2.86, "asymmetry": 0.15, "Vzz_axis": "at 62° to its shortest bond (to Ge)", "isotope": "137Ba", "quadrupole_coupling_size_MHz": 16.3, "highest_NQR_line_MHz": 8.2}, "Ba4": {"Vzz_1e21_V_per_m2": 5.73, "asymmetry": 0.78, "Vzz_axis": "at 60° to its shortest bond (to Ge)", "isotope": "137Ba", "quadrupole_coupling_size_MHz": 32.7, "highest_NQR_line_MHz": 17.9}, "Sn": {"Vzz_1e21_V_per_m2": 6.62, "asymmetry": 0.03}, "Ge": {"Vzz_1e21_V_per_m2": 1.71, "asymmetry": 0.52, "isotope": "73Ge", "quadrupole_coupling_size_MHz": 8.1, "highest_NQR_line_MHz": 1.32}}}, "structure": {"cell": {"a": 21.343, "b": 5.752, "c": 8.117, "beta": 102.49}, "sites": [["Ba", "4i", 0.0915, 0, 0.436], ["Ba", "4i", 0.1686, 0, 0.9572], ["Ba", "4i", 0.2918, 0, 0.669], ["Ba", "4i", 0.4588, 0, 0.207], ["Sn", "2a", 0, 0, 0], ["Ge", "4i", 0.3032, 0, 0.2734]], "relaxed_in": "r²SCAN", "starting_structure": "a calculated one from the Alexandria database"}, "ground_state": {"method": "r²SCAN", "program": "dft", "energy_above_hull_meV_per_atom": null, "magnetic_order": "antiferromagnetic"}, "notes_on_the_results": {"notes": ["At Sn and Ge, a coarser mesh of k-points may change the gradient by up to a quarter, or by 0.04 × 10²¹ V/m² where it is small.", "The remaining notes are on the crystal's structure and ground state.", "DFT often gives a metal weak moments that the real one lacks, so this one's may not be real.", "We don't give the energy above the hull, which is in doubt."]}, "run_times": {"this_property": ["r²SCAN single point with electric field gradients (22 atoms, 192 k-points, spin-polarised): 95 s on 16 vCPUs (Intel Xeon).", "r²SCAN single point with electric field gradients on a coarser k-mesh as a check (22 atoms, 100 k-points, spin-polarised): 92 s on 16 vCPUs (Intel Xeon).", "Together these used 50 vCPU-minutes."]}}